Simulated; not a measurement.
{"formula": "Sr2Cu3InSn4", "space_group": "P-4m2", "property": "electric field gradients and quadrupole couplings", "method": {"name": "r²SCAN", "program": "dft", "known_error": "In our tests on 74 crystals, 83 quadrupole couplings of various elements lay typically 10% from the measured ones, and within 25% four times in five, though small ones can be far off."}, "notes": ["The gradients are for atoms at rest. Vzz is the tensor's principal value of largest size. A coupling is the size of eQVzz/h, for the isotope's tabulated quadrupole moment Q (Stone, IAEA, INDC(NDS)-0833, 2021). A site's number counts its element's sites in the structure's order.", "Spin–orbit coupling is left out, which can move the gradients at and beside In and Sn. In our tests it moved some heavy elements' by next to nothing, and Bi's in Bi₂Se₃ by over half.", "The remaining notes are on the crystal's structure and ground state.", "r²SCAN puts grey tin, the reference for Sn, about 0.1 eV per atom too far below white tin, the metal (against the real difference in Mehl et al., arXiv:2010.07168). So a metal's formation energy can be about 0.1 eV too high for each Sn atom, as our fit to measured intermetallics also finds, with a wide scatter. That changes its energy above the hull only where elemental Sn is a competing phase."], "caution": "Some of these results are doubtful; see the notes after them.", "structure": {"cell": {"a": 4.503, "c": 11.616}, "sites": [["Sr", "2g", 0, 0.5, 0.2591], ["Cu", "1a", 0, 0, 0], ["Cu", "2g", 0, 0.5, 0.6294], ["In", "1b", 0.5, 0.5, 0], ["Sn", "1c", 0.5, 0.5, 0.5], ["Sn", "1d", 0, 0, 0.5], ["Sn", "2g", 0, 0.5, 0.8517]], "relaxed_in": "r²SCAN", "starting_structure": "a calculated one from the Alexandria database"}, "values": {"sites": {"Sr": {"Vzz_1e21_V_per_m2": 2.64, "asymmetry": 0.51, "isotope": "87Sr", "quadrupole_coupling_size_MHz": 19.5, "highest_NQR_line_MHz": 3.17}, "Cu1": {"Vzz_1e21_V_per_m2": -1.46, "asymmetry": 0.0, "Vzz_axis": "along c", "isotope": "63Cu", "quadrupole_coupling_size_MHz": 7.77, "highest_NQR_line_MHz": 3.88}, "Cu2": {"Vzz_1e21_V_per_m2": -2.18, "asymmetry": 0.22, "Vzz_axis": "along c (towards a neighbouring Sn)", "isotope": "63Cu", "quadrupole_coupling_size_MHz": 11.6, "highest_NQR_line_MHz": 5.84}, "In": {"Vzz_1e21_V_per_m2": -6.02, "asymmetry": 0.0, "isotope": "115In", "quadrupole_coupling_size_MHz": 112, "highest_NQR_line_MHz": 18.7}, "Sn1": {"Vzz_1e21_V_per_m2": -18.6, "asymmetry": 0.0}, "Sn2": {"Vzz_1e21_V_per_m2": -19.4, "asymmetry": 0.0}, "Sn3": {"Vzz_1e21_V_per_m2": -7.27, "asymmetry": 0.75}}}, "ground_state": {"method": "r²SCAN", "program": "dft", "energy_above_hull_meV_per_atom": 22, "magnetic_order": "none"}, "notes_on_the_results": {"notes": ["By Löwdin's projections, Cu1's d orbitals hold 9.78 electrons, and dxy + dx²−y² − (dxz + dyz)/2 − dz² is +0.02, with z along the axis of Vzz; Cu2's d orbitals hold 9.74 electrons, and dxy + dx²−y² − (dxz + dyz)/2 − dz² is −0.01, with z along the axis of Vzz. These counts move charge from anions to cations, so they compare only between sites with like neighbours, and to about 0.03 electron. A positive imbalance makes Vzz more positive, but uneven p orbitals, which aren't counted, often outweigh it.", "At Sr, In, Sn1, Sn2 and Sn3, a coarser mesh of k-points may change the gradient by up to a quarter, or by 0.04 × 10²¹ V/m² where it is small."]}, "run_times": {"this_property": ["r²SCAN single point with electric field gradients (10 atoms, 1,620 k-points): 32 s on 16 vCPUs (AMD EPYC).", "r²SCAN single point with electric field gradients (10 atoms, 784 k-points): 54 s on 4 vCPUs (AMD EPYC).", "r²SCAN single point (10 atoms, 384 k-points): 42 s on 4 vCPUs (AMD EPYC).", "Together these used 15 vCPU-minutes."]}}